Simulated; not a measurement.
{"capacitor": "A film of tetragonal (P4mm) BaTiO₃ (001), 17 cation planes thick, ending in BaO, at the polar bulk's lattice, between RuO₂-ended SrRuO₃(001) electrodes, with Sr in place of all the outermost cations at the top face", "model": "It's a periodic stack at 0 K, which starts as one domain with abrupt, coherent interfaces, though the search may move their outermost anions. One slab of the electrode joins the film's top to the next image's bottom, which shorts the capacitor. The cell's area is 15.7 Å², each plane has 1 of the film's cations, and the electrodes are strained onto it. All but three planes at each face of the film move sideways as one, so in its middle the octahedra can't tilt, nor the film polarise in its plane. Each electrode is centred on the fourfold axis of a simple perovskite's cell, and the stack is held to whatever symmetry it has.", "method": "Plane-wave PAW DFT in VASP 6.6.1 at 520 eV, with 6 irreducible k-points, Gaussian smearing of 0.15 eV and no spin. For each face the learned potential PET-MAD proposed structures, from the registries that keep a simple perovskite's fourfold axis, at one orientation of the electrode. The whole stack's atoms and its third cell vector were then relaxed in r²SCAN+rVV10, with PET-MAD proposing the steps. Every other method is a single point on that structure. A barrier is the distance from the Fermi level to the film's band edge, extrapolated to its outermost cations along the straight line of the electrostatic potential at its middle's atoms, whose slope is the field. In a polar (001) fluorite that line is fitted with a tail from each face, which falls to 31% a plane, so its field is the one that the middle would have without the faces' distortions. r²SCAN+rVV10's edges are those of a crystal that repeats the film's middle, on a Γ-centred mesh and without spin–orbit coupling. Each other method's edges are those, moved by its difference from r²SCAN+rVV10 in the bulk. r²SCAN+rVV10, PBEsol, LDA and RPBE, whose gaps are too small, are each self-consistent in the whole stack, as is TASK, whose gap is wider. The values with HSE06's edges keep r²SCAN+rVV10's potential and Fermi level in the stack. The polarisation is the Berry phase of the crystal that repeats the middle, and the displacement field adds the electrons' response to the film's field, by PBEsol's optical permittivity. A layer's offset is null where it lacks a fifth or more of the bulk's anions. A contact is a pair within 1.2 times the sum of its covalent radii, and isn't a bond where anions lie between two metals.", "known_errors": "These ideal interfaces miss our marks against measured ones, which are rough, oxidised and full of defects. Our 52 barriers with HSE06's edges are a mean of 0.6 eV (28%) off, counting three that we couldn't calculate as wholly wrong, and their changes between electrodes 0.47 eV (94%), with 71% of signs right. In GaN the Fermi level always came out too near the valence band, by up to 1.2 eV. In our own tests, HSE06 in the whole stack differed from its edges alone by a mean of 0.15 eV, and by up to 0.7 (25%). An electrode twice as thick moved two stacks' barriers by up to 0.07 eV (3%), and Quantum ESPRESSO matched VASP's PBEsol barriers to a mean of 0.01 eV (under 1%). The barriers' changes on switching also miss our mark. Eight are a mean of 0.7 eV (130%) from measured ones, which is worse than guessing no change. SrRuO₃'s screening length on BaTiO₃ is 2.1 and 3.4 times two measured ones. An electrode twice as thick moved two stacks' changes by 0.05 eV (14 and 10%). The four built-in voltages that we checked against measurements were a mean of 1.3 V (about 190%) off, and two had the wrong sign. These energies have no measured values to be checked against. Faces of nearly the same energy can have very different barriers, and the search can miss a lower one. Between HfO₂, Hf₀.₅Zr₀.₅O₂ and ZrO₂ on one electrode, beyond the usual shift between those films, 30% of the barriers differed by over 0.25 eV (14% of their mean), and the worst by 2.5 eV, which can reverse the change on switching. So such a difference may come from the face that was found, and not from the film or electrode.", "numerical_checks": {"polarised_upwards": "The relaxation took 9 DFT points, and left a largest force of 0.042 eV/Å. A single point with spin ended with moments of up to 1.45 µB, on Ru, and an energy 1.184 eV a cell lower. A finer k-mesh moves PBEsol's barriers by up to 0.006 eV (0.4% of its gap), and the voltage across the film from -0.658 to -0.664 V (by 1%). Spin moves r²SCAN+rVV10's barriers by up to 0.131 eV (5.9% of its gap), and the voltage across the film from -0.750 to -0.727 V (by 3%).", "polarised_downwards": "The relaxation took 6 DFT points, and left a largest force of 0.011 eV/Å. A single point with spin ended with moments of up to 1.48 µB, on Ru, and an energy 1.176 eV a cell lower. A finer k-mesh moves PBEsol's barriers by up to 0.007 eV (0.4% of its gap), and the voltage across the film from 0.727 to 0.725 V (by 0%). Spin moves r²SCAN+rVV10's barriers by up to 0.112 eV (5.0% of its gap), and the voltage across the film from 0.782 to 0.730 V (by 7%)."}, "doubts": ["In the capacitor that it's compared with, spin moves r²SCAN+rVV10's barriers by up to 0.126 eV (5.6% of its gap), and the voltage across the film from -0.761 to -0.707 V (by 7%).", "Some of these results are doubtful; see the notes after them."], "the_film's_bulk": {"lattice": "stress-free", "atoms_in_its_cell": 5, "that_cell's_r²SCAN+rVV10_edges_A": [3.965, 3.965, 4.061], "angles_deg": [90.0, 90.0, 90.0], "gaps_eV": {"r²SCAN+rVV10": 2.23, "PBEsol": 1.83, "LDA": 1.78, "RPBE": 1.91, "TASK": 2.62, "HSE06": 3.33}, "the_polar_phase's_r²SCAN+rVV10_polarisation_across_the_film_uC_per_cm2": 34.4, "its_PBEsol_optical_permittivity": 5.65}, "the_electrodes": {"crystal": "cubic perovskite SrRuO₃", "face": "RuO₂-ended SrRuO₃(001)", "r²SCAN+rVV10_bulk_a_b_c_A": [3.919, 3.919, 3.919], "principal_strains_to_fit_the_film_percent": [1.2, 1.2], "atomic_planes": 7, "atoms_in_its_first_plane": {"Ru": 1, "O": 2}}, "on_switching": {"about": "Each electrode keeps one registry in both polarities, but its bonding can change. The effective screening length is ε₀ times the barrier's change over the displacement field's, and is negative where that bonding outweighs the imperfect screening.", "the_bottom_electrode": {"electron_barrier_with_the_polarisation_pointing_away_less_towards_it_eV": {"r²SCAN+rVV10": 0.74, "PBEsol": 0.67, "LDA": 0.66, "RPBE": 0.69, "TASK": 0.82, "the_methods_agree_in_sign": "yes", "PBEsol_on_a_finer_k-mesh": 0.67, "r²SCAN+rVV10_with_spin": 0.67}, "r²SCAN+rVV10_effective_screening_length_A": 0.166}, "the_top_electrode": {"electron_barrier_with_the_polarisation_pointing_away_less_towards_it_eV": {"r²SCAN+rVV10": 0.8, "PBEsol": 0.72, "LDA": 0.72, "RPBE": 0.74, "TASK": 0.89, "the_methods_agree_in_sign": "yes", "PBEsol_on_a_finer_k-mesh": 0.72, "r²SCAN+rVV10_with_spin": 0.79}, "r²SCAN+rVV10_effective_screening_length_A": 0.18}, "built-in_voltage_as_the_top's_electron_barrier_less_the_bottom's_interpolated_to_no_displacement_field_V": {"r²SCAN+rVV10": 0.05, "PBEsol": 0.06, "LDA": 0.06, "RPBE": 0.05, "TASK": 0.07, "the_methods_agree_in_sign": "too close to tell"}, "mean_of_the_two_electron_barriers_upwards_less_downwards_eV": {"r²SCAN+rVV10": -0.03, "PBEsol": -0.03, "LDA": -0.03, "RPBE": -0.03, "TASK": -0.04, "the_methods_agree_in_sign": "too close to tell"}, "energy_polarised_upwards_less_downwards_J_per_m2": {"r²SCAN+rVV10": -0.02, "PBEsol": -0.02, "LDA": 0.01, "RPBE": -0.07, "the_methods_agree_in_sign": "too close to tell", "PBEsol_on_a_finer_k-mesh": -0.02, "r²SCAN+rVV10_with_spin": -0.02}, "r²SCAN+rVV10_voltage_on_the_top_electrode_that_would_make_both_equally_stable_to_first_order_V": 0.04}, "what_the_change_does": {"about": "These are against the same capacitor with no change. The changed face was searched afresh, so they include any change in its reconstruction or registry, which can outweigh a small change's own effect.", "without_the_change": "It stays polar, with 62% of the bulk's polarisation across its middle.", "polarised_upwards": {"outcome": "It stays polar, with 63% of the bulk's polarisation across its middle.", "shift_of_the_top's_electron_barrier_eV": {"r²SCAN+rVV10": 0.02, "PBEsol": 0.03, "LDA": 0.03, "RPBE": 0.02, "TASK": 0.02, "the_methods_agree_in_sign": "too close to tell"}}, "polarised_downwards": {"outcome": "It stays polar, with 58% of the bulk's polarisation across its middle.", "shift_of_the_top's_electron_barrier_eV": {"r²SCAN+rVV10": 0.05, "PBEsol": 0.06, "LDA": 0.06, "RPBE": 0.06, "TASK": 0.08, "the_methods_agree_in_sign": "yes"}}}, "polarised_upwards": {"outcome": "It stays polar, with 63% of the bulk's polarisation across its middle.", "between_the_outermost_cation_planes_A": 32.09, "barriers_at_the_bottom_and_top_eV": {"HSE06's edges on r²SCAN+rVV10's line-up": {"for_electrons": [1.47, 0.72], "for_holes": [1.84, 2.59]}, "r²SCAN+rVV10": {"for_electrons": [1.08, 0.33], "for_holes": [1.12, 1.87]}, "PBEsol": {"for_electrons": [0.78, 0.13], "for_holes": [1.02, 1.68]}, "LDA": {"for_electrons": [0.74, 0.08], "for_holes": [1.01, 1.67]}, "RPBE": {"for_electrons": [0.86, 0.17], "for_holes": [1.03, 1.71]}, "TASK": {"for_electrons": [1.29, 0.47], "for_holes": [1.31, 2.14]}, "PBEsol_on_a_finer_k-mesh": {"for_electrons": [0.79, 0.13], "for_holes": [1.01, 1.68]}, "r²SCAN+rVV10_with_spin": {"for_electrons": [0.95, 0.22], "for_holes": [1.26, 1.98]}}, "upward_field_in_the_film_MV_per_cm": {"r²SCAN+rVV10": -2.3, "PBEsol": -2.0, "LDA": -2.1, "RPBE": -2.1, "TASK": -2.6}, "r²SCAN+rVV10_in_the_middle": {"upward_polarisation_of_its_structure_at_no_field_uC_per_cm2": 21.6, "upward_displacement_field_uC_per_cm2": 20.4, "strain_across_the_film_percent": -1.0}, "r²SCAN+rVV10_cation_planes_from_the_bottom": {"height_A": [0.0, 2.04, 4.01, 6.07, 8.02, 10.09, 12.04, 14.11, 16.06, 18.13, 20.08, 22.15, 24.11, 26.17, 28.13, 30.18, 32.09], "cations'_offset_above_their_layer's_anions_A": [0.03, 0.08, 0.07, 0.08, 0.07, 0.09, 0.07, 0.09, 0.07, 0.09, 0.07, 0.09, 0.07, 0.09, 0.07, 0.05, 0.07], "that_offset_in_the_bulk_A": [0.13, 0.14, 0.13, 0.14, 0.13, 0.14, 0.13, 0.14, 0.13, 0.14, 0.13, 0.14, 0.13, 0.14, 0.13, 0.14, 0.13], "states_at_the_Fermi_level_per_eV_and_cation": [0.025, 0.026, 0.00094, 0.0011, 2e-05, 6e-05, 9.4e-07, 1.5e-06, 1.6e-07, 1.7e-05, 1.7e-06, 0.00028, 2.7e-05, 0.004, 0.0011, 0.057, 0.044], "cations'_mean_Bader_charge_e": [1.57, 2.29, 1.56, 2.3, 1.56, 2.3, 1.56, 2.3, 1.56, 2.3, 1.56, 2.3, 1.56, 2.3, 1.56, 2.29, 1.63]}, "r²SCAN+rVV10_interfaces": {"bottom": {"outermost_cations_to_the_electrode's_first_plane_A": 2.06, "that_plane's_buckling_A": 0.09, "outermost_non-metals'_heights_beyond_those_cations_A": {"O": [0.03]}, "contacts_from_the_film_to_the_electrode": [{"pair": "O–Ru", "per_nm2": 6.4, "shortest_and_mean_A": [1.97, 1.97]}, {"pair": "Ba–O", "per_nm2": 25.4, "shortest_and_mean_A": [2.88, 2.88]}, {"pair": "Ba–Ru", "per_nm2": 25.4, "shortest_and_mean_A": [3.45, 3.45]}, {"pair": "Ba–Sr", "per_nm2": 6.4, "shortest_and_mean_A": [3.97, 3.97]}], "Bader_charge_of_the_electrode's_nearer_half_e_per_nm2": -1.12, "outermost_non-metals'_mean_Bader_charges_e": {"O": -1.17}, "search": "Of 2 structures relaxed on PET-MAD, no other was distinct and low enough to try in DFT."}, "top": {"outermost_cations_to_the_electrode's_first_plane_A": 1.89, "that_plane's_buckling_A": 0.04, "outermost_non-metals'_heights_beyond_those_cations_A": {"O": [-0.07]}, "contacts_from_the_film_to_the_electrode": [{"pair": "O–Ru", "per_nm2": 6.4, "shortest_and_mean_A": [1.99, 1.99]}, {"pair": "Sr–O", "per_nm2": 25.4, "shortest_and_mean_A": [2.73, 2.73]}, {"pair": "Sr–Ru", "per_nm2": 25.4, "shortest_and_mean_A": [3.4, 3.4]}, {"pair": "Sr–Sr", "per_nm2": 6.4, "shortest_and_mean_A": [3.88, 3.88]}], "Bader_charge_of_the_electrode's_nearer_half_e_per_nm2": -2.01, "outermost_non-metals'_mean_Bader_charges_e": {"O": -1.18}, "search": "Of 2 structures relaxed on PET-MAD, no other was distinct and low enough to try in DFT."}}, "r²SCAN+rVV10_structure": {"formula": "Ba8O36Ti8Sr4Ru4", "cell_A": [[3.965, 0.0, 0.0], [0.0, 3.965, 0.0], [0.0, 0.0, 47.676]], "atoms_x_y_z_A": "O 0.00 1.98 -5.94; O 1.98 0.00 -5.94; Ru 1.98 1.98 -5.93; O 1.98 1.98 -4.00; Sr 0.00 0.00 -3.97; O 0.00 1.98 -2.09; O 1.98 0.00 -2.09; Ru 1.98 1.98 -2.01; O 1.98 1.98 -0.03; Ba 0.00 0.00 0.00; O 1.98 0.00 1.97; O 0.00 1.98 1.97; Ti 1.98 1.98 2.04; O 1.98 1.98 3.94; Ba 0.00 0.00 4.01; O 1.98 0.00 5.98; O 0.00 1.98 5.98; Ti 1.98 1.98 6.07; O 1.98 1.98 7.96; Ba 0.00 0.00 8.02; O 1.98 0.00 10.00; O 0.00 1.98 10.00; Ti 1.98 1.98 10.09; O 1.98 1.98 11.98; Ba 0.00 0.00 12.04; O 1.98 0.00 14.02; O 0.00 1.98 14.02; Ti 1.98 1.98 14.11; O 1.98 1.98 16.00; Ba 0.00 0.00 16.06; O 1.98 0.00 18.04; O 0.00 1.98 18.04; Ti 1.98 1.98 18.13; O 1.98 1.98 20.02; Ba 0.00 0.00 20.08; O 1.98 0.00 22.06; O 0.00 1.98 22.06; Ti 1.98 1.98 22.15; O 1.98 1.98 24.04; Ba 0.00 0.00 24.11; O 1.98 0.00 26.09; O 0.00 1.98 26.09; Ti 1.98 1.98 26.17; O 1.98 1.98 28.06; Ba 0.00 0.00 28.13; O 1.98 0.00 30.12; O 0.00 1.98 30.12; Ti 1.98 1.98 30.18; O 1.98 1.98 32.02; Sr 0.00 0.00 32.09; O 0.00 1.98 33.97; O 1.98 0.00 33.97; Ru 1.98 1.98 34.01; O 1.98 1.98 35.96; Sr 0.00 0.00 35.98; O 0.00 1.98 37.89; O 1.98 0.00 37.89; Ru 1.98 1.98 37.90; O 1.98 1.98 39.82; Sr 0.00 0.00 39.84"}}, "polarised_downwards": {"outcome": "It stays polar, with 58% of the bulk's polarisation across its middle.", "between_the_outermost_cation_planes_A": 32.03, "barriers_at_the_bottom_and_top_eV": {"HSE06's edges on r²SCAN+rVV10's line-up": {"for_electrons": [0.73, 1.52], "for_holes": [2.57, 1.79]}, "r²SCAN+rVV10": {"for_electrons": [0.34, 1.13], "for_holes": [1.86, 1.07]}, "PBEsol": {"for_electrons": [0.12, 0.84], "for_holes": [1.68, 0.96]}, "LDA": {"for_electrons": [0.08, 0.8], "for_holes": [1.68, 0.95]}, "RPBE": {"for_electrons": [0.18, 0.91], "for_holes": [1.71, 0.97]}, "TASK": {"for_electrons": [0.47, 1.36], "for_holes": [2.13, 1.24]}, "PBEsol_on_a_finer_k-mesh": {"for_electrons": [0.12, 0.85], "for_holes": [1.68, 0.95]}, "r²SCAN+rVV10_with_spin": {"for_electrons": [0.28, 1.01], "for_holes": [1.92, 1.19]}}, "upward_field_in_the_film_MV_per_cm": {"r²SCAN+rVV10": 2.4, "PBEsol": 2.3, "LDA": 2.3, "RPBE": 2.3, "TASK": 2.8}, "r²SCAN+rVV10_in_the_middle": {"upward_polarisation_of_its_structure_at_no_field_uC_per_cm2": -20.0, "upward_displacement_field_uC_per_cm2": -18.8, "strain_across_the_film_percent": -1.1}, "r²SCAN+rVV10_cation_planes_from_the_bottom": {"height_A": [0.0, 1.99, 4.03, 5.99, 8.06, 10.01, 12.07, 14.03, 16.09, 18.05, 20.11, 22.07, 24.13, 26.09, 28.14, 30.12, 32.03], "cations'_offset_above_their_layer's_anions_A": [-0.1, -0.07, -0.06, -0.08, -0.06, -0.08, -0.06, -0.08, -0.06, -0.08, -0.06, -0.08, -0.06, -0.08, -0.07, -0.09, -0.06], "that_offset_in_the_bulk_A": [-0.13, -0.14, -0.13, -0.14, -0.13, -0.14, -0.13, -0.14, -0.13, -0.14, -0.13, -0.14, -0.13, -0.14, -0.13, -0.14, -0.13], "states_at_the_Fermi_level_per_eV_and_cation": [0.024, 0.047, 0.00086, 0.003, 2e-05, 0.00021, 1.3e-06, 1.1e-05, 1.7e-07, 3.1e-06, 1.5e-06, 9.4e-05, 3.2e-05, 0.0017, 0.0013, 0.038, 0.034], "cations'_mean_Bader_charge_e": [1.57, 2.29, 1.56, 2.3, 1.56, 2.3, 1.56, 2.3, 1.56, 2.3, 1.56, 2.3, 1.56, 2.3, 1.56, 2.3, 1.63]}, "r²SCAN+rVV10_interfaces": {"bottom": {"outermost_cations_to_the_electrode's_first_plane_A": 1.98, "that_plane's_buckling_A": 0.04, "outermost_non-metals'_heights_beyond_those_cations_A": {"O": [-0.1]}, "contacts_from_the_film_to_the_electrode": [{"pair": "O–Ru", "per_nm2": 6.4, "shortest_and_mean_A": [2.05, 2.05]}, {"pair": "Ba–O", "per_nm2": 25.4, "shortest_and_mean_A": [2.81, 2.81]}, {"pair": "Ba–Ru", "per_nm2": 25.4, "shortest_and_mean_A": [3.42, 3.42]}, {"pair": "Ba–Sr", "per_nm2": 6.4, "shortest_and_mean_A": [3.93, 3.93]}], "Bader_charge_of_the_electrode's_nearer_half_e_per_nm2": -1.79, "outermost_non-metals'_mean_Bader_charges_e": {"O": -1.19}, "search": "Of 2 structures relaxed on PET-MAD, no other was distinct and low enough to try in DFT."}, "top": {"outermost_cations_to_the_electrode's_first_plane_A": 2.01, "that_plane's_buckling_A": 0.03, "outermost_non-metals'_heights_beyond_those_cations_A": {"O": [0.06]}, "contacts_from_the_film_to_the_electrode": [{"pair": "O–Ru", "per_nm2": 6.4, "shortest_and_mean_A": [1.93, 1.93]}, {"pair": "Sr–O", "per_nm2": 25.4, "shortest_and_mean_A": [2.83, 2.83]}, {"pair": "Sr–Ru", "per_nm2": 25.4, "shortest_and_mean_A": [3.44, 3.44]}, {"pair": "Sr–Sr", "per_nm2": 6.4, "shortest_and_mean_A": [3.93, 3.93]}], "Bader_charge_of_the_electrode's_nearer_half_e_per_nm2": -1.26, "outermost_non-metals'_mean_Bader_charges_e": {"O": -1.16}, "search": "Of 2 structures relaxed on PET-MAD, no other was distinct and low enough to try in DFT."}}, "r²SCAN+rVV10_structure": {"formula": "Sr4O36Ti8Ba8Ru4", "cell_A": [[3.965, 0.0, 0.0], [0.0, 3.965, 0.0], [0.0, 0.0, 47.616]], "atoms_x_y_z_A": "Sr 0.00 0.00 -7.80; O 1.98 1.98 -7.79; Ru 1.98 1.98 -5.87; O 0.00 1.98 -5.87; O 1.98 0.00 -5.87; Sr 0.00 0.00 -3.93; O 1.98 1.98 -3.92; O 0.00 1.98 -1.99; O 1.98 0.00 -1.99; Ru 1.98 1.98 -1.96; Ba 0.00 0.00 0.00; O 1.98 1.98 0.10; Ti 1.98 1.98 1.99; O 1.98 0.00 2.06; O 0.00 1.98 2.06; Ba 0.00 0.00 4.03; O 1.98 1.98 4.10; Ti 1.98 1.98 5.99; O 1.98 0.00 6.07; O 0.00 1.98 6.07; Ba 0.00 0.00 8.06; O 1.98 1.98 8.12; Ti 1.98 1.98 10.01; O 1.98 0.00 10.09; O 0.00 1.98 10.09; Ba 0.00 0.00 12.07; O 1.98 1.98 12.13; Ti 1.98 1.98 14.03; O 1.98 0.00 14.11; O 0.00 1.98 14.11; Ba 0.00 0.00 16.09; O 1.98 1.98 16.15; Ti 1.98 1.98 18.05; O 1.98 0.00 18.13; O 0.00 1.98 18.13; Ba 0.00 0.00 20.11; O 1.98 1.98 20.17; Ti 1.98 1.98 22.07; O 1.98 0.00 22.15; O 0.00 1.98 22.15; Ba 0.00 0.00 24.13; O 1.98 1.98 24.19; Ti 1.98 1.98 26.09; O 1.98 0.00 26.17; O 0.00 1.98 26.17; Ba 0.00 0.00 28.14; O 1.98 1.98 28.20; Ti 1.98 1.98 30.12; O 1.98 0.00 30.21; O 0.00 1.98 30.21; Sr 0.00 0.00 32.03; O 1.98 1.98 32.09; Ru 1.98 1.98 34.02; O 0.00 1.98 34.05; O 1.98 0.00 34.05; Sr 0.00 0.00 35.96; O 1.98 1.98 35.99; Ru 1.98 1.98 37.91; O 0.00 1.98 37.91; O 1.98 0.00 37.91"}}, "notes_on_the_results": {"doubts": ["With the film polarised upwards, spin moves r²SCAN+rVV10's barriers by up to 0.131 eV (5.9% of its gap), and the voltage across the film from -0.750 to -0.727 V (by 3%).", "With the film polarised upwards, in PBEsol, LDA and RPBE a band edge at a face is within 0.3 eV of the Fermi level or past it, which may pin those methods there.", "With the film polarised downwards, spin moves r²SCAN+rVV10's barriers by up to 0.112 eV (5.0% of its gap), and the voltage across the film from 0.782 to 0.730 V (by 7%).", "With the film polarised downwards, in PBEsol, LDA and RPBE a band edge at a face is within 0.3 eV of the Fermi level or past it, which may pin those methods there.", "In the capacitor that it's compared with, in PBEsol, LDA and RPBE a band edge at a face is within 0.3 eV of the Fermi level or past it, which may pin those methods there."]}, "run_times": ["r²SCAN+rVV10 relaxation of the film's bulk crystal in VASP (5 atoms): 494 s on 32 vCPUs (AMD EPYC).", "r²SCAN+rVV10, PBEsol, LDA, RPBE, TASK band edges of the film's bulk crystal in VASP (5 atoms): 51 s on 32 vCPUs (AMD EPYC).", "HSE06 band edges of the film's bulk crystal in VASP (5 atoms): 881 s on 32 vCPUs (AMD EPYC).", "r²SCAN+rVV10 Berry phases and PBEsol optical permittivity of the film's bulk crystal in VASP (5 atoms): 1,003 s on 32 vCPUs (AMD EPYC).", "r²SCAN+rVV10 relaxation of an electrode's bulk crystal in VASP (5 atoms): 482 s on 16 vCPUs (AMD EPYC).", "search for an interface's structure with the learned potential PET-MAD, 4 runs (35 atoms): 33 to 38 s each on 8 vCPUs (AMD EPYC).", "first relaxation of a capacitor with the learned potential PET-MAD, 3 runs (60 atoms): 17 to 22 s each on 8 vCPUs (AMD EPYC, Intel Xeon).", "r²SCAN+rVV10 relaxation of a capacitor in VASP, with steps from PET-MAD, 3 runs (60 atoms): 1,950 to 2,366 s each on 32 vCPUs (AMD EPYC, Intel Xeon).", "r²SCAN+rVV10 single point of a capacitor in VASP, with Bader charges by critic2, 3 runs (60 atoms): 372 to 590 s each on 32 vCPUs (AMD EPYC).", "PBEsol, LDA, RPBE single points of a capacitor in VASP, 3 runs (60 atoms): 346 to 505 s each on 32 vCPUs (AMD EPYC).", "PBEsol single point of a capacitor in VASP, 3 runs (60 atoms): 241 to 330 s each on 32 vCPUs (AMD EPYC, Intel Xeon).", "r²SCAN+rVV10 single point of a capacitor with spin in VASP, 3 runs (60 atoms): 913 to 1,274 s each on 32 vCPUs (AMD EPYC, Intel Xeon).", "TASK single point of a capacitor in VASP, 3 runs (60 atoms): 437 to 479 s each on 32 vCPUs (AMD EPYC).", "r²SCAN+rVV10 band edges and Berry phase of a crystal that repeats the film's middle in VASP, 3 runs (5 atoms): 79 to 107 s each on 32 vCPUs (AMD EPYC, Intel Xeon)."]}